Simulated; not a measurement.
{"formula": "SrCuF5", "space_group": "C2/c", "property": "altermagnetism and spin splitting", "method": {"name": "r²SCAN", "program": "dft", "known_error": "Its classing of a given order agreed with a second analysis for all 137 antiferromagnets in our tests, and r²SCAN overstated the largest splitting by 40% in the one metal that we set against photoemission (Yang et al., arXiv:2405.12575)."}, "notes": ["These values belong to the calculated collinear order, which may well not be the real one, and another order would have others.", "A mean splitting is over a k-mesh with points where symmetry allows no splitting, which in our tests made it typically 5% too low, and can hide most of a small one.", "The remaining notes are on the crystal's structure and ground state.", "r²SCAN can choose the wrong magnetic order, or give one to a crystal that really has none."], "caution": "Some of these results are doubtful; see the notes after them.", "values": {"is_altermagnet": true, "largest_spin_moment_within_a_sphere_μB": 1.19, "wave_type": "d", "mean_splitting_in_the_top_1_eV_of_filled_states_eV": 0.022, "mean_splitting_in_the_bottom_1_eV_of_empty_states_eV": 0.002, "largest_splitting_in_those_filled_states_eV": 0.107, "is_clearly_below_other_sorts_of_order": false, "best_other_order_less_best_altermagnet_meV_per_magnetic_atom": 0.0}, "structure": {"cell": {"a": 9.237, "b": 6.625, "c": 7.688, "beta": 114.74}, "sites": [["Sr", "4e", 0, 0.4523, 0.25], ["Cu", "4a", 0, 0, 0], ["F", "4e", 0, 0.0559, 0.25], ["F", "8f", 0.0187, 0.2809, 0.9769], ["F", "8f", 0.2184, 0.028, 0.6126]], "relaxed_in": "r²SCAN", "starting_structure": "a guess, made by putting other elements into another crystal's structure, and relaxing or resizing it with learned potentials"}, "ground_state": {"method": "r²SCAN", "program": "dft", "energy_above_hull_meV_per_atom": 12, "magnetic_order": "antiferromagnetic"}, "notes_on_the_results": {"notes": ["In the calculated order, spins are opposed in all of the Cu–Cu pairs at 3.84 Å. The real crystal's pattern can be another.", "It is an altermagnet, of d-wave type. No translation or inversion takes one spin's atoms to the other's, but a twofold rotation does. So the two spins' bands are split, with a sign that changes across two surfaces through Γ. Of the orders that were searched, the best that isn't an altermagnet lies within 0.5 meV per Cu of it, which is too close to rank. That compares the best order of each sort on the structure and k-points of the search's rougher runs, and so leaves out what each gains by relaxing. The two oppose about the same shares of the near pairs of spins, so a list of orders by those shares may show them as one. An order that alternates from cell to cell is no altermagnet. For each of the 5 distinct ways to double the cell, the one that is most like this order was also run, with no atom moved from this order's own relaxed structure. The lowest of those, which alternates across the (100) planes, lies within 0.5 meV per Cu of it, which is too close to rank. The energy that is given for the best other order counts the lowest of the doubled cells too.", "The splittings leave out spin–orbit coupling, and are between each band and the same band of the other spin at its k-point. The largest splitting found in the top 1 eV of the filled states is 0.11 eV, between −0.61 and −0.50 eV from the valence top, at the zone-boundary point k = (0.5, 0.5, −0.5). Bands are paired in order of energy, which understates a splitting where they cross. Here k is in the reciprocal axes of the conventional cell.", "The remaining notes are on the crystal's structure and ground state.", "Without a U, the gap in r²SCAN of a compound with moments on an open d shell can be several times too narrow."]}, "run_times": {"this_property": ["r²SCAN single point, 6 runs (spin-polarised): from 11 s (14 atoms, 96 k-points) to 26 s (28 atoms, 48 k-points) on 16 vCPUs (AMD EPYC), summing to 1.7 min."]}}